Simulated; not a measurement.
{"formula": "C3H11IN2", "space_group": "P2_1/c", "property": "refractive index and optical absorption", "method": {"name": "r²SCAN+rVV10 by independent particles, moved to HSE06's gap, without excitons, local fields, phonons or spin–orbit coupling", "program": "dft", "known_error": "In our tests on three crystals of molecules or rare-gas atoms the refractive index was 6 to 9% too high, partly because their relaxed cells are denser than the measured ones."}, "notes": ["If p, d or f levels of I form a band edge, spin–orbit coupling mixes them, which can brighten a weak or forbidden transition, though not one that parity forbids, and can shrink the spread between polarisations.", "The onsets rest on HSE06's gap, which is too narrow in such crystals, and leave out excitons, which lower a real edge and so take back much of that error, or reverse it. In our two tests, that gap lay 0.3 and 0.4 eV above the measured edge of absorption.", "Coordinates of k are in the reciprocal axes of the conventional cell.", "The remaining notes are on the crystal's structure and ground state.", "In a crystal of molecules, the gap in r²SCAN+rVV10 was typically 35 to 45% narrower than by G₀W₀ in our tests.", "With spin–orbit coupling a gap in r²SCAN+rVV10 is usually too narrow, so it needn't be nearer the real one than the gap without."], "caution": "Some of these results are doubtful; see the notes after them.", "values": {"refractive_index_at_long_wavelengths": 1.69, "electronic_permittivity": 2.86, "refractive_index_at_589_nm": 1.72, "refractive_index_at_589_nm_by_polarisation": {"at 35° from a": 1.7, "along b": 1.72, "at 21° from c": 1.73}, "birefringence_at_long_wavelengths": 0.026, "birefringence_at_589_nm": 0.029, "abbe_number": 37, "onset_of_direct_absorption_at_1_per_μm_eV": 5.66, "onset_above_band_gap_eV": 0.02, "onset_of_direct_absorption_at_10_per_μm_eV": 5.99, "direct_absorption_at_589_nm_per_μm": 0, "efficiency_of_an_ideal_solar_cell_0.5_μm_thick_by_direct_absorption_percent": 0.0}, "structure": {"cell": {"a": 4.805, "b": 10.116, "c": 14.264, "beta": 104.49}, "sites": [["C", "4e", 0.0075, 0.1768, 0.1527], ["C", "4e", 0.1681, 0.2012, 0.6339], ["C", "4e", 0.1679, 0.0518, 0.1393], ["H", "4e", 0.02, 0.6796, 0.2733], ["H", "4e", 0.0268, 0.5704, 0.7861], ["H", "4e", 0.1064, -0.003, 0.6265], ["H", "4e", 0.1176, 0.6485, 0.6489], ["H", "4e", 0.1846, 0.0695, 0.8747], ["H", "4e", 0.1952, 0.5824, 0.9087], ["H", "4e", 0.1894, 0.0467, 0.0644], ["H", "4e", 0.2064, 0.6758, 0.3977], ["H", "4e", 0.2076, 0.2033, 0.5618], ["H", "4e", 0.3737, 0.1926, 0.688], ["H", "4e", 0.3853, 0.0551, 0.1871], ["N", "4e", 0, 0.5803, 0.8586], ["N", "4e", 0.0222, 0.5645, 0.6659], ["I", "4e", 0.4599, 0.6747, 0.0943]], "relaxed_in": "r²SCAN+rVV10", "starting_structure": "a measured one from the Crystallography Open Database"}, "ground_state": {"method": "r²SCAN+rVV10", "program": "dft", "energy_above_hull_meV_per_atom": 58, "magnetic_order": "none"}, "notes_on_the_results": {"notes": ["Every transition is moved up by 0.74 eV, which makes the least direct gap 5.66 eV, as in HSE06. That is also its band gap, to within 0.02 eV.", "The transition across r²SCAN+rVV10's least direct gap, at the zone-boundary point k = (0, 0.5, 0), is weak: its Kane energy 2|p|²/m is 0.37 eV, as a mean over polarisations. Several states lie at each end, and the Kane energy is summed over those at one end. The first transition at that point whose mean Kane energy is 1 eV or more lies 0.35 eV higher.", "Some polarisation reaches 1 per μm at 5.66 eV, and at 5.85 eV all of them do, a spread of 0.18 eV. The first polarisation lies at 7° from a and the last at 27° from c, 84° apart.", "Up to 13 eV, the mean ε₂, smoothed by 0.1 eV, has a peak of 3.5 at 7.6 eV.", "Spin–orbit coupling, which is left out, narrows the least direct gap by 0.24 eV, and may move the onsets by as much.", "The remaining notes are on the crystal's structure and ground state.", "Its volume ends 6% smaller than in the measured structure from which it began. The calculation leaves out thermal and zero-point expansion."]}, "run_times": {"this_property": ["HSE06 single point with band energies (68 atoms, 8 k-points, bands at 6 k-points): 27 s on 32 vCPUs (Intel Xeon).", "r²SCAN+rVV10 single point with independent-particle optics (68 atoms, 24 k-points, 263 bands, k·p interpolation between the k-points): 35 s on 16 vCPUs (AMD EPYC).", "r²SCAN+rVV10 single point with independent-particle optics (68 atoms, 24 k-points, 1 k-point for the optics, 110 empty bands): 48 s on 16 vCPUs (Intel Xeon).", "Together these used 37 vCPU-minutes."]}}